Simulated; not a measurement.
{"material": "amorphous SiO₂/largely crystalline HfO₂ with an oxide layer of Ti, at 3.6×10¹⁴ cations/cm²", "family": "thinner and thicker dipole layers between amorphous silica and largely crystalline hafnia", "design": {"dopant": "Ti", "codopant": null, "share": 50, "cations": 4}, "added_cations_1e14_per_cm2": {"Ti": 3.63}, "method": "Learned potentials made this structure. NEP89 quenched the two films, and PET-MAD relaxed them, and then, with every mass set to 25 u, melted the middle of the stack at 5000 K, held it at 3200 K for 4.5 ps, cooled it to 1400 K in 9 ps and then to 100 K, and relaxed it. r²SCAN at 500 eV (PAW, Γ point, dipole correction) then relaxed it for up to 12 steps, towards 0.12 eV/Å. Atoms tagged 0 stayed where the potentials put them, and those tagged 2 moved as one body. The undoped stacks' and crystalline oxides' values were calculated beforehand in the DFT code, with the same PAW files. A threshold shift is the vacuum step of a blank, which is the same stack with a layer of HfO₂, less this stack's. The blank's layer has as many cations as this one. What HSE06 adds to the blank is taken from a blank with eight. No cell was tested for whether bonds still join the silica to the hafnia.", "check_against_measurements": "At this dose the method failed its check. With La, Al and Y, mean shifts from the blank were 0.165 V off, where predicting no shift gives 0.166, though the three came out in the measured order. From the stack with no layer, which wasn't the check's zero, they were 0.05 V off. The measured values were interpolated or scaled from other doses, and the other elements and quantities are unchecked at this one. Measured with Ti alone, in other stacks: about +0.25 V for 1 nm of its oxide (Maeng et al., Applied Physics Letters 96, 082905, 2010).", "limits": "There is no silicon channel, gate metal or fixed charge, and the layer was put at the interface by hand. The potentials have no explicit long-range electrostatics. PET-MAD's energies favour large dipoles more than r²SCAN's do, so it probably exaggerates differences between layers. The slab's free faces can set its gap. The melt's height is fixed by an assumed volume for each oxide, which the added thickness mostly repeats.", "note": "This is one small glass. Its step scatters from glass to glass by 0.6 to 1.2 V, depending on the layer, so only the mean of many is a prediction. A state's shares are as the DFT code divides it among the atoms, and another division would give other shares.", "zero_of_the_shifts": "The blank only adds HfO₂ to HfO₂, which should shift nothing, yet its vacuum step lies 0.21 ± 0.05 V from that of the stack with no layer, for an unknown cause. So the zero of these shifts is unsure by about that much, and those from the blank were mostly more negative than the measured ones. This layer's mean shift is negative from the blank and positive from the stack with no layer, so the calculation doesn't show which way it moves a threshold.", "threshold_shift_of_all_cells_V": {"mean": -0.083, "standard_error": 0.065, "cells": 126, "mean_from_the_stack_with_no_layer": 0.122}, "r2SCAN": {"vacuum_step_hafnia_less_silica_eV": -0.782, "slab_gap_eV": 2.899, "highest_filled_state_shares": {"Si": 0.0, "O": 0.94, "Hf": 0.05, "Ti": 0.0}, "lowest_empty_state_shares": {"Si": 0.0, "O": 0.19, "Hf": 0.04, "Ti": 0.77}, "threshold_shift_V": -0.804, "largest_force_left_eV_per_angstrom": 0.078, "dopants": {"Ti": {"effective_coordination_number": 4.75, "oxygen_bond_angstrom": 1.893, "share_of_its_oxygens_on_Si": 0.11, "share_of_its_oxygens_on_Hf": 0.95}}, "Si_O_Si_bridges": 43, "oxygens_on_one_Si": 10, "O_O_bonds": 0}, "structure_from_the_learned_potentials": {"cell_angstrom": [10.5, 10.5, 28.0], "elements": "Si Si Si Si O Si O O O O O O O O Si O Si O O O O Si Si O Si O Si Si O Si O Si O O Si O O Si Si O Si O O O Si O Si O O O O O O O O Si O O O Si O O O O O O Si O O O Si O O O O Hf Hf Hf O O Hf O Hf O Hf O O Hf O O Hf Hf O O Hf Hf O O Hf Hf O O O O Hf O O Hf O Hf O O Hf O O O O O O O Hf O O O O Hf Hf O O O O O Hf Hf O O O O O O O O Hf Hf O O Ti O O O O O Ti Ti Ti O", "tags": "101101010100101010011001100100000010100100011100110111110010110101011110122222222111122111122121111111221112212121212212111211212211122212122222111111111111", "positions_angstrom": [[4.894, 9.564, 12.16], [0.029, 0.477, 6.459], [2.905, 2.486, 12.055], [1.313, 1.023, 10.052], [0.359, 4.674, 5.82], [8.986, 1.668, 10.536], [9.82, 3.483, 7.842], [8.145, 0.644, 14.418], [0.684, 6.24, 8.03], [3.941, 8.254, 12.433], [0.181, 1.954, 5.808], [3.672, 9.9, 8.111], [9.924, 7.779, 10.281], [10.15, 7.222, 5.831], [4.191, 4.018, 9.714], [7.643, 7.976, 5.909], [10.215, 6.359, 9.388], [6.54, 6.491, 7.707], [8.519, 3.264, 5.539], [4.734, 10.035, 10.617], [1.175, 8.283, 12.225], [5.299, 6.483, 8.719], [2.772, 0.63, 7.51], [6.053, 2.017, 14.356], [9.258, 0.57, 13.234], [7.267, 3.893, 7.761], [9.726, 9.904, 8.98], [1.84, 4.963, 10.991], [4.418, 3.445, 8.211], [9.18, 8.419, 6.336], [9.658, 9.838, 5.66], [4.358, 3.107, 6.64], [4.987, 6.878, 5.628], [2.139, 1.494, 8.738], [9.951, 4.054, 15.667], [1.559, 10.446, 6.668], [6.422, 9.211, 12.739], [0.732, 6.16, 6.4], [6.57, 6.749, 6.119], [5.248, 7.985, 9.286], [3.713, 6.039, 6.291], [9.44, 8.628, 7.955], [3.912, 6.239, 7.895], [2.95, 2.277, 13.702], [4.077, 9.084, 9.467], [2.602, 6.159, 11.775], [8.556, 4.02, 8.716], [9.779, 0.637, 7.904], [2.301, 1.136, 11.339], [6.464, 6.644, 13.569], [2.232, 6.563, 5.898], [0.062, 1.989, 10.317], [5.268, 5.274, 9.834], [6.687, 0.36, 16.576], [8.252, 2.982, 9.931], [10.088, 8.182, 11.917], [7.074, 5.351, 5.468], [8.817, 5.601, 9.039], [8.697, 1.598, 12.115], [9.993, 3.36, 6.231], [0.386, 5.454, 10.55], [0.212, 0.974, 13.815], [3.708, 4.437, 5.943], [0.681, 10.029, 9.762], [3.584, 1.677, 6.551], [9.802, 5.205, 16.778], [7.146, 3.866, 6.137], [2.673, 4.584, 9.673], [2.792, 8.304, 10.117], [8.633, 0.136, 9.976], [2.606, 7.766, 11.651], [5.812, 2.971, 5.906], [2.732, 2.968, 16.299], [0.77, 6.594, 22.479], [7.773, 6.593, 22.472], [4.273, 10.475, 21.001], [6.022, 2.639, 22.102], [7.772, 10.477, 21.003], [6.022, 4.11, 20.709], [9.524, 6.638, 20.516], [9.521, 2.639, 22.108], [4.535, 0.195, 13.202], [5.002, 6.649, 14.92], [0.833, 5.932, 18.952], [1.497, 1.646, 15.147], [6.023, 6.637, 20.516], [9.523, 4.11, 20.718], [5.938, 10.382, 14.641], [7.706, 0.057, 18.887], [7.74, 5.336, 18.896], [5.971, 1.471, 18.347], [7.773, 5.224, 20.999], [7.768, 3.787, 22.529], [0.658, 0.067, 18.889], [0.772, 5.226, 21.004], [7.618, 2.257, 15.743], [1.8, 3.693, 11.973], [5.852, 5.951, 16.483], [2.475, 4.948, 15.244], [2.737, 3.568, 18.373], [9.848, 8.191, 17.43], [4.165, 3.03, 11.068], [2.519, 1.39, 20.519], [2.521, 9.363, 20.718], [9.833, 1.718, 18.379], [0.888, 2.893, 18.675], [4.359, 4.474, 14.733], [0.77, 10.477, 21.004], [6.024, 1.387, 20.519], [9.413, 6.38, 18.324], [2.518, 6.641, 20.521], [4.923, 8.71, 15.527], [4.272, 5.225, 21.0], [4.599, 10.435, 18.555], [4.274, 6.592, 22.474], [4.283, 0.75, 15.797], [9.521, 9.361, 20.713], [4.273, 3.784, 22.527], [4.329, 7.707, 18.116], [6.023, 9.359, 20.712], [5.984, 6.41, 18.355], [8.03, 2.411, 17.783], [7.477, 7.732, 18.123], [0.772, 1.344, 22.479], [8.519, 3.803, 14.972], [8.028, 9.398, 17.204], [2.522, 2.639, 22.104], [1.844, 10.47, 16.244], [7.771, 9.035, 22.529], [0.769, 9.037, 22.53], [3.009, 6.755, 14.834], [4.099, 5.315, 18.943], [3.761, 9.507, 17.016], [2.521, 7.889, 22.106], [4.273, 9.034, 22.528], [0.772, 3.787, 22.532], [2.466, 5.371, 17.179], [7.772, 1.344, 22.478], [4.32, 2.56, 18.717], [4.271, 1.342, 22.473], [2.522, 4.111, 20.715], [9.521, 1.39, 20.522], [6.022, 7.887, 22.102], [9.521, 7.888, 22.102], [9.368, 9.568, 12.507], [5.824, 2.881, 16.67], [4.615, 2.61, 15.32], [7.609, 8.689, 15.168], [2.057, 8.35, 17.685], [10.375, 2.521, 16.24], [0.692, 4.277, 14.643], [9.625, 0.172, 16.905], [0.617, 9.569, 17.421], [7.65, 7.933, 13.51], [2.667, 6.717, 18.509], [9.183, 7.145, 12.77]]}, "structure_after_r2SCAN": {"cell_angstrom": [10.5, 10.5, 28.0], "elements": "Si Si Si Si O Si O O O O O O O O Si O Si O O O O Si Si O Si O Si Si O Si O Si O O Si O O Si Si O Si O O O Si O Si O O O O O O O O Si O O O Si O O O O O O Si O O O Si O O O O Hf Hf Hf O O Hf O Hf O Hf O O Hf O O Hf Hf O O Hf Hf O O Hf Hf O O O O Hf O O Hf O Hf O O Hf O O O O O O O Hf O O O O Hf Hf O O O O O Hf Hf O O O O O O O O Hf Hf O O Ti O O O O O Ti Ti Ti O", "tags": "101101010100101010011001100100000010100100011100110111110010110101011110122222222111122111122121111111221112212121212212111211212211122212122222111111111111", "positions_angstrom": [[4.982, 9.555, 12.094], [0.029, 0.477, 6.459], [2.956, 2.462, 11.984], [1.316, 1.011, 10.044], [0.359, 4.674, 5.82], [8.988, 1.665, 10.513], [9.82, 3.483, 7.842], [8.308, 0.586, 14.357], [0.684, 6.24, 8.03], [4.058, 8.218, 12.353], [0.181, 1.954, 5.808], [3.672, 9.9, 8.111], [9.997, 7.759, 10.263], [10.15, 7.222, 5.831], [4.209, 4.027, 9.698], [7.643, 7.976, 5.909], [10.231, 6.334, 9.387], [6.54, 6.491, 7.707], [8.519, 3.264, 5.539], [4.767, 10.058, 10.569], [1.28, 8.271, 12.219], [5.299, 6.483, 8.719], [2.772, 0.63, 7.51], [6.222, 1.988, 14.216], [9.382, 0.55, 13.149], [7.267, 3.893, 7.761], [9.726, 9.904, 8.98], [1.858, 4.94, 10.959], [4.418, 3.445, 8.211], [9.18, 8.419, 6.336], [9.658, 9.838, 5.66], [4.358, 3.107, 6.64], [4.987, 6.878, 5.628], [2.139, 1.494, 8.738], [10.086, 4.064, 15.468], [1.559, 10.446, 6.668], [6.536, 9.229, 12.601], [0.732, 6.16, 6.4], [6.57, 6.749, 6.119], [5.272, 7.988, 9.275], [3.713, 6.039, 6.291], [9.44, 8.628, 7.955], [3.912, 6.239, 7.895], [3.07, 2.269, 13.609], [4.1, 9.086, 9.45], [2.648, 6.129, 11.73], [8.556, 4.02, 8.716], [9.779, 0.637, 7.904], [2.332, 1.107, 11.303], [6.54, 6.647, 13.36], [2.232, 6.563, 5.898], [0.066, 1.977, 10.3], [5.28, 5.282, 9.834], [6.861, 0.35, 16.44], [8.251, 2.98, 9.923], [10.203, 8.166, 11.884], [7.074, 5.351, 5.468], [8.817, 5.601, 9.039], [8.727, 1.584, 12.088], [9.993, 3.36, 6.231], [0.394, 5.409, 10.536], [0.344, 0.977, 13.67], [3.708, 4.437, 5.943], [0.684, 10.02, 9.753], [3.584, 1.677, 6.551], [9.993, 5.257, 16.535], [7.146, 3.866, 6.137], [2.689, 4.579, 9.638], [2.826, 8.292, 10.092], [8.622, 0.132, 9.955], [2.691, 7.736, 11.624], [5.812, 2.971, 5.906], [2.875, 2.955, 16.146], [0.981, 6.581, 22.279], [7.984, 6.581, 22.272], [4.484, 10.462, 20.801], [6.233, 2.627, 21.902], [7.984, 10.464, 20.803], [6.234, 4.097, 20.509], [9.736, 6.626, 20.316], [9.733, 2.626, 21.908], [4.617, 0.158, 13.158], [5.131, 6.645, 14.756], [1.036, 5.891, 18.752], [1.604, 1.672, 15.023], [6.235, 6.625, 20.316], [9.734, 4.098, 20.518], [6.095, 10.366, 14.533], [7.954, 0.046, 18.698], [7.956, 5.335, 18.685], [6.136, 1.479, 18.175], [7.984, 5.212, 20.798], [7.98, 3.774, 22.329], [0.852, 0.052, 18.69], [0.984, 5.214, 20.804], [7.802, 2.262, 15.603], [1.838, 3.652, 11.909], [6.058, 5.974, 16.282], [2.626, 4.926, 15.067], [2.901, 3.564, 18.202], [10.03, 8.189, 17.24], [4.208, 3.011, 11.015], [2.73, 1.378, 20.319], [2.732, 9.35, 20.518], [9.998, 1.69, 18.21], [1.059, 2.866, 18.475], [4.515, 4.467, 14.598], [0.982, 10.464, 20.804], [6.235, 1.374, 20.318], [9.626, 6.379, 18.126], [2.73, 6.629, 20.32], [5.055, 8.7, 15.381], [4.484, 5.213, 20.8], [4.789, 10.416, 18.425], [4.485, 6.579, 22.274], [4.484, 0.768, 15.732], [9.733, 9.349, 20.512], [4.484, 3.772, 22.327], [4.52, 7.696, 17.924], [6.234, 9.347, 20.512], [6.194, 6.395, 18.162], [8.187, 2.403, 17.638], [7.656, 7.741, 17.945], [0.983, 1.332, 22.279], [8.648, 3.823, 14.782], [8.226, 9.395, 17.033], [2.733, 2.626, 21.904], [2.03, 10.481, 16.057], [7.982, 9.023, 22.329], [0.98, 9.024, 22.33], [3.134, 6.732, 14.651], [4.305, 5.309, 18.745], [3.932, 9.509, 16.883], [2.732, 7.877, 21.906], [4.484, 9.021, 22.328], [0.984, 3.774, 22.332], [2.672, 5.369, 16.987], [7.984, 1.332, 22.278], [4.497, 2.561, 18.522], [4.483, 1.33, 22.273], [2.734, 4.099, 20.515], [9.733, 1.378, 20.322], [6.234, 7.875, 21.902], [9.732, 7.876, 21.902], [9.48, 9.561, 12.413], [6.025, 2.914, 16.504], [4.801, 2.602, 15.193], [7.708, 8.655, 15.019], [2.244, 8.35, 17.519], [10.448, 2.534, 16.082], [0.856, 4.188, 14.465], [9.829, 0.172, 16.702], [0.805, 9.567, 17.212], [7.746, 7.914, 13.368], [2.874, 6.708, 18.318], [9.32, 7.126, 12.743]]}, "run_times": ["melt and quench of 2 cells with the learned potential PET-MAD, 64 runs (156 atoms): 2,020 to 5,730 s each on 4 vCPUs (AMD EPYC, Intel Xeon).", "r²SCAN relaxation, 128 runs (156 atoms): 102 to 724 s each on 16 vCPUs (AMD EPYC, Intel Xeon).", "HSE06 single point, 4 runs (156 atoms): 364 to 575 s each on 16 vCPUs (AMD EPYC)."]}